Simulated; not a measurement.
{"reaction": "Rh(Me-amd)(cod) + H2 → RhH(cod) + HMe-amd", "what": "Exchange of Me-amd in (1,5-cyclooctadiene)(N,N'-dimethylacetamidinato)rhodium with H2, in the gas", "ligands": {"Me-amd": "N,N'-dimethylacetamidinato", "cod": "1,5-cyclooctadiene"}, "about": "Each species is calculated as one uncharged molecule in vacuum, in its lowest form found, whatever its form in a real solid, liquid or vapour. Molecules are chosen to fill series, and some have never been made.", "series": ["Exchange of X in Rh(cod)X with H2, in the gas"], "method": {"program": "The DFT code, in Gaussian basis sets, with all electrons and scalar relativity (X2C).", "structures": "Shapes, conformers and spins were searched with the learned potential OrbMol-v2. The lowest few of each spin were then relaxed in PBE0-D3(BJ), which also gave the harmonic vibrations. That used x2c-TZVPPall on C and H, and the energies' basis on other atoms.", "energies": "Single points on those structures, each with a search for lower electronic states, in x2c-TZVPPall (quadruple zeta from K on) with added diffuse functions, and with no counterpoise correction. Open shells are unrestricted, and so is a singlet where that lowers it. Each species has the spin that is lowest in ωB97M-V, which is the main method. ωB97M(2) is a double hybrid. Its second-order term can fail badly for a partly filled d shell, above all in the first row.", "CCSD(T)": "On restricted Hartree–Fock orbitals, in x2c-TZVPPall, plus MP2's change on going to x2c-QZVPPall with added diffuse functions. Hf to Hg instead have cc-pwCVTZ-PP and cc-pwCVQZ-PP, with core potentials. The valence is correlated, with any shells just under it, and the rest is frozen. It isn't extrapolated to a complete basis.", "thermal_terms": "An ideal gas at 1 bar, of rigid rotors with PBE0-D3(BJ)'s unscaled harmonic vibrations. The entropy of modes under about 100 cm⁻¹ is damped by Grimme's formula. Only one conformer counts, so entropies and free energies of floppy molecules are rough. All the methods share these terms, and the spin–orbit shift.", "charges_and_bond_orders": "Intrinsic charges and spin populations come from the DFT code's own form of intrinsic atomic orbitals, and bond orders are Wiberg–Mayer indices in similar orbitals.", "spin_orbit_coupling": "Its shift is that of self-consistent two-component PBE0, in a triple-zeta basis with spin–orbit core potentials on heavy atoms. A light degenerate radical has its first-order lowering instead, and a free F, Cl or Br atom has its hydride's shift plus that lowering (an atom's from the DFT code's built-in PBE atom)."}, "check_against_measurements": "This reaction counts as unchecked, as the check had too few cases like it. On 30 measured exchange enthalpies (nearly all the mean, per ligand, of replacing all of a centre's halides, methyls or hydrides with HF or water), ωB97M-V is off by a mean of 5 kJ/mol (11%), and passes the marks that were set beforehand.", "check_of_the_search": "Of 139 random reactions that were searched again, with 2.5 times the effort and other random starts, 0 of 263 species and 2 of 32 saddles came out over 4 kJ/mol lower. The largest fall in a barrier was 41 kJ/mol (13%). The reaction enthalpies moved by a mean of 0.1 kJ/mol (0.04%). That leaves out 1 whose repeat hadn't ended.", "products_less_reactants": {"enthalpy_at_298_K_kJ_per_mol": {"ωB97M-V": 132.0, "PBE0-D3(BJ)": 130.3, "r²SCAN-D4": 142.7, "ωB97M(2)": 156.0, "CCSD(T)": 152.8}, "agreement": "The 5 values agree on its sign. They span 26 kJ/mol, or 19% of ωB97M-V's.", "its_parts_kJ_per_mol": {"ωB97M-V electronic energy": 118.8, "spin–orbit shift": -0.1, "PBE0-D3(BJ) zero-point energy": 20.2, "heating to 298 K": -7.0}, "PBE0-D3(BJ)_entropy_at_298_K_J_per_mol_K": 73, "ωB97M-V_Gibbs_energy_at_1_bar_kJ_per_mol": {"298 K": 110, "500 K": 94, "700 K": 78}, "D3(BJ)_dispersion's_part_of_PBE0's_value_kJ_per_mol": 18.8}, "barrier": {"path": "One step, in the reactant's spin, in which one molecule of the co-reactant binds to the centre, and passes a hydrogen to the leaving ligand's donor atom. No other mechanism was searched, and one may be faster. Oxidative addition followed by reductive elimination, a common path on a centre with d electrons to spare, wasn't searched.", "search": "It's the lowest found in 24 tries with the learned potential OrbMol-v2, refined in PBE0-D3(BJ). It was followed downhill to both sides in PBE0-D3(BJ) too.", "check_against_measurements": "This kind of step is unchecked, as the check had no such case. A check on 9 measured activation energies (of β-hydride elimination from alkyls of B, Al and Ga, and of the decay of SiH4, Si2H6 and GeH4) missed its marks, as only 5 gave a saddle in PBE0. With ωB97M-V added for such saddles, 9 of the same cases give one, and ωB97M-V is off by a mean of 10 kJ/mol (6.3%), and most on Si2H6, whose saddle lies under its products. Its changes between like molecules are 83% off, and too few are clear for a verdict.", "notes": ["In enthalpy the saddle lies below the separate products, so parting those takes more than this barrier."], "from_the_separate_reactants_to_the_saddle_without_tunnelling": {"enthalpy_at_298_K_kJ_per_mol": {"ωB97M-V": 71.1, "PBE0-D3(BJ)": 59.0, "r²SCAN-D4": 61.4, "ωB97M(2)": 74.9, "CCSD(T)": 74.3}, "agreement": "The 5 values agree on its sign. They span 16 kJ/mol, or 22% of ωB97M-V's.", "its_parts_kJ_per_mol": {"ωB97M-V electronic energy": 63.8, "spin–orbit shift": 0.0, "PBE0-D3(BJ) zero-point energy": 15.6, "heating to 298 K": -8.3}, "PBE0-D3(BJ)_entropy_at_298_K_J_per_mol_K": -129, "ωB97M-V_Gibbs_energy_at_1_bar_kJ_per_mol": {"298 K": 110, "500 K": 136, "700 K": 163}, "D3(BJ)_dispersion's_part_of_PBE0's_value_kJ_per_mol": -6.2}, "saddle_in_PBE0-D3(BJ)": {"imaginary_wavenumber_cm⁻¹": 290, "breaking": [{"bond": "H–H", "length_Å": 0.852, "order": 0.64}, {"bond": "Rh–N", "length_Å": 2.761, "order": 0.05}], "forming": [{"bond": "N–H", "length_Å": 1.71, "order": 0.16}, {"bond": "Rh–H", "length_Å": 1.815, "order": 0.19}], "moving_hydrogen's_intrinsic_charge_e": 0.09, "centre's_intrinsic_charge_e": 0.6, "atoms_Å": "Rh 0.000 0.000 0.000; C 0.162 3.075 -2.762; N -0.004 2.254 -1.595; C -0.322 2.765 -0.433; C -0.636 4.226 -0.243; N -0.357 1.926 0.606; C -0.779 2.358 1.908; H 0.526 2.449 -3.579; H -0.781 3.520 -3.105; H 0.887 3.891 -2.640; H -1.627 4.355 0.195; H 0.084 4.698 0.429; H -0.614 4.757 -1.190; H -0.123 1.945 2.678; H -1.802 2.034 2.144; H -0.752 3.443 2.023; C 0.000 -2.124 2.101; C 0.446 -2.914 0.871; C 0.757 -2.002 -0.294; C -0.172 -1.668 -1.277; C -1.608 -2.117 -1.321; C -2.320 -1.954 0.025; C -1.784 -0.771 0.802; C -0.743 -0.866 1.742; H -0.607 -2.749 2.770; H 0.881 -1.830 2.675; H -0.319 -3.635 0.576; H 1.333 -3.501 1.117; H 1.807 -1.911 -0.551; H 0.223 -1.326 -2.232; H -1.680 -3.151 -1.679; H -2.117 -1.500 -2.065; H -3.389 -1.818 -0.147; H -2.227 -2.862 0.625; H -2.468 0.065 0.912; H -0.711 -0.105 2.516; H 1.603 0.485 -0.701; H 1.109 1.052 -1.102"}}, "rates": {"method": "Transition-state theory for this one path, with no tunnelling or recrossing, for a free precursor molecule in 100 Pa of the co-reactant. It's capped where the step or its reverse would outrun the collisions of hard spheres 5 Å across. Oxidative addition followed by reductive elimination, a common path on a centre with d electrons to spare, wasn't searched. It's the forward rate alone, in the high-pressure limit, so a small molecule at a reactor's pressure can be far slower, and a surface far faster. The rates aren't checked against measurements, and an error of 10 kJ/mol changes one 8-fold at 300 °C. The methods share their entropies, whose error can be tenfold too, and isn't in the spread.", "200 °C": {"log10_of_the_rate_per_s": {"ωB97M-V": -4.6, "PBE0-D3(BJ)": -3.7, "r²SCAN-D4": -5.1, "ωB97M(2)": -6.5, "CCSD(T)": -6.2}, "spread_across_methods_in_powers_of_ten": 2.8, "in_ωB97M-V": {"set_by": "the saddle", "ΔH_kJ_per_mol": 68, "log10_of_the_prefactor_of_exp(−ΔH/RT)_per_s": 2.9}}, "300 °C": {"log10_of_the_rate_per_s": {"ωB97M-V": -3.2, "PBE0-D3(BJ)": -2.1, "r²SCAN-D4": -2.3, "ωB97M(2)": -3.6, "CCSD(T)": -3.5}, "spread_across_methods_in_powers_of_ten": 1.5, "in_ωB97M-V": {"set_by": "the saddle", "ΔH_kJ_per_mol": 67, "log10_of_the_prefactor_of_exp(−ΔH/RT)_per_s": 2.9}}, "400 °C": {"log10_of_the_rate_per_s": {"ωB97M-V": -2.2, "PBE0-D3(BJ)": -1.3, "r²SCAN-D4": -1.4, "ωB97M(2)": -2.5, "CCSD(T)": -2.5}, "spread_across_methods_in_powers_of_ten": 1.2, "in_ωB97M-V": {"set_by": "the saddle", "ΔH_kJ_per_mol": 67, "log10_of_the_prefactor_of_exp(−ΔH/RT)_per_s": 3.0}}}, "species": [{"species": "Rh(Me-amd)(cod)", "name": "(1,5-cyclooctadiene)(N,N'-dimethylacetamidinato)rhodium", "formula": "C12H21N2Rh", "spin": "singlet", "spins_tried": ["singlet", "triplet"], "starts_relaxed": {"by the learned potential": 54, "by DFT, until clearly higher": 2}, "in_PBE0-D3(BJ)": {"bonds_to_the_centre": [{"ligand": "Me-amd", "count": 1, "binds": "by 2 of its 2 possible donor atoms", "distances_Å": {"Rh–N": [2.07, 2.073]}, "sum_of_those_bonds'_orders": 0.82, "ligand's_intrinsic_charge_e": -0.37}, {"ligand": "cod", "count": 1, "binds": "by 4 of its 4 possible donor atoms", "distances_Å": {"Rh–C": [2.092, 2.097, 2.11, 2.115]}, "sum_of_those_bonds'_orders": 2.0, "ligand's_intrinsic_charge_e": -0.23}], "angles_degrees": {"N–Rh–N": [64], "N–Rh–cod": [148]}, "centre's_charge_e": {"intrinsic": 0.6, "Bader": 0.61}, "dipole_moment_D": 1.77, "highest_filled_level_eV": -5.46, "orbital_gap_eV": 5.01, "zero_point_energy_kJ_per_mol": 825.0, "entropy_at_298_K_J_per_mol_K": 537, "strongest_harmonic_infrared_bands_[cm⁻¹,km/mol]": [[1246, 104], [1575, 226], [2984, 217], [3013, 107], [3065, 106]], "atoms_Å": "Rh 0.000 0.000 0.000; C 1.023 1.890 -2.452; N 0.781 1.590 -1.072; C 0.114 2.423 -0.282; C -0.313 3.793 -0.698; N -0.165 1.865 0.889; C -1.065 2.467 1.831; H 1.596 1.077 -2.898; H 0.104 2.009 -3.043; H 1.615 2.805 -2.575; H -0.600 4.401 0.158; H 0.490 4.295 -1.238; H -1.170 3.728 -1.374; H -1.169 1.806 2.691; H -2.072 2.642 1.428; H -0.684 3.423 2.209; C 0.775 -2.397 1.584; C 1.010 -2.866 0.143; C 0.887 -1.725 -0.842; C -0.294 -1.406 -1.521; C -1.614 -2.110 -1.340; C -1.976 -2.306 0.135; C -1.428 -1.189 0.998; C -0.201 -1.255 1.668; H 0.453 -3.236 2.215; H 1.722 -2.048 2.003; H 0.310 -3.659 -0.122; H 2.006 -3.306 0.064; H 1.820 -1.387 -1.286; H -0.194 -0.872 -2.464; H -1.623 -3.069 -1.874; H -2.381 -1.492 -1.814; H -3.062 -2.345 0.240; H -1.606 -3.267 0.498; H -2.170 -0.503 1.398; H -0.074 -0.616 2.539"}}, {"species": "H2", "name": "hydrogen", "formula": "H2", "smiles": "[H][H]", "spin": "singlet"}, {"species": "RhH(cod)", "name": "(1,5-cyclooctadiene)hydridorhodium", "formula": "C8H13Rh", "spin": "singlet", "spins_tried": ["singlet", "triplet"], "starts_relaxed": {"by the learned potential": 46, "by DFT, until clearly higher": 3}, "in_PBE0-D3(BJ)": {"bonds_to_the_centre": [{"ligand": "H", "count": 1, "distances_Å": {"Rh–H": 1.595}, "bond_order": 0.71, "relaxed_force_constant_N_per_m": 213, "ligand's_intrinsic_charge_e": -0.27}, {"ligand": "cod", "count": 1, "binds": "by 4 of its 4 possible donor atoms", "distances_Å": {"Rh–C": [2.041, 2.046, 2.176, 2.211]}, "sum_of_those_bonds'_orders": 2.0, "ligand's_intrinsic_charge_e": -0.14}], "angles_degrees": {"H–Rh–cod": [134]}, "centre's_charge_e": {"intrinsic": 0.41, "Bader": 0.33}, "dipole_moment_D": 2.06, "highest_filled_level_eV": -5.74, "orbital_gap_eV": 4.31, "zero_point_energy_kJ_per_mol": 498.9, "entropy_at_298_K_J_per_mol_K": 381, "strongest_harmonic_infrared_bands_[cm⁻¹,km/mol]": [[1959, 346], [3011, 42], [3020, 39], [3070, 53], [3101, 34]], "atoms_Å": "Rh 0.000 0.000 0.000; H -0.154 -1.515 -0.474; C 1.824 0.113 2.304; C 1.391 1.584 2.217; C 0.240 1.797 1.267; C 0.396 2.139 -0.062; C 1.714 2.304 -0.773; C 2.707 1.165 -0.500; C 2.021 -0.168 -0.271; C 1.648 -0.645 1.017; H 2.864 0.045 2.652; H 1.221 -0.392 3.063; H 2.232 2.210 1.912; H 1.106 1.931 3.213; H -0.737 1.959 1.717; H -0.465 2.572 -0.571; H 1.506 2.340 -1.844; H 2.171 3.269 -0.520; H 3.337 1.403 0.361; H 3.385 1.079 -1.351; H 2.224 -0.923 -1.024; H 1.611 -1.724 1.145"}}, {"species": "HMe-amd", "name": "N,N'-dimethylacetamidine", "formula": "C4H10N2", "smiles": "CN=C(C)NC", "spin": "singlet"}], "run_times": ["search over shapes, conformers and spins, with the learned potential OrbMol-v2, 4 runs (2 to 36 atoms): 10 to 331 s each on 4 vCPUs (AMD EPYC).", "PBE0-D3(BJ) relaxations and vibrations, in the DFT code (36 atoms): 751 s on 16 vCPUs (AMD EPYC).", "single points in four functionals, with PBE0's charges and bond orders, in the DFT code, 2 runs (36 to 38 atoms): 574 to 697 s each on 16 vCPUs (AMD EPYC).", "PBE0-D3(BJ) relaxations and vibrations, in the DFT code, 2 runs (2 to 16 atoms): 3 to 44 s each on 4 vCPUs (AMD EPYC).", "single points in four functionals, with PBE0's charges and bond orders, in the DFT code, 2 runs (2 to 16 atoms): 10 to 51 s each on 4 vCPUs (AMD EPYC).", "PBE0-D3(BJ) relaxations and vibrations, in the DFT code (22 atoms): 546 s on 8 vCPUs (AMD EPYC).", "single points in four functionals, with PBE0's charges and bond orders, in the DFT code (22 atoms): 552 s on 8 vCPUs (AMD EPYC).", "PBE0 single points without and with spin–orbit coupling, in the DFT code, 2 runs (36 to 38 atoms): 36 to 55 s each on 16 vCPUs (AMD EPYC).", "CCSD(T) in a triple-zeta basis, and MP2 in a quadruple-zeta one, in the DFT code (36 atoms): 122 s on one H200.", "PBE0 single points without and with spin–orbit coupling, in the DFT code, 2 runs (2 to 16 atoms): 3 to 6 s each on 4 vCPUs (AMD EPYC).", "CCSD(T) in a triple-zeta basis, and MP2 in a quadruple-zeta one, in the DFT code (2 atoms): 3 s on 4 vCPUs (AMD EPYC).", "PBE0 single points without and with spin–orbit coupling, in the DFT code (22 atoms): 22 s on 8 vCPUs (AMD EPYC).", "CCSD(T) in a triple-zeta basis, and MP2 in a quadruple-zeta one, in the DFT code (22 atoms): 533 s on 32 vCPUs (AMD EPYC).", "CCSD(T) in a triple-zeta basis, and MP2 in a quadruple-zeta one, in the DFT code (16 atoms): 42 s on 16 vCPUs (AMD EPYC).", "search for the saddle point, with the learned potential OrbMol-v2 (38 atoms): 1,449 s on 4 vCPUs (AMD EPYC).", "PBE0-D3(BJ) saddle search and vibrations, in the DFT code (38 atoms): 860 s on 16 vCPUs (AMD EPYC).", "CCSD(T) in a triple-zeta basis, and MP2 in a quadruple-zeta one, in the DFT code (38 atoms): 216 s on one H100."]}